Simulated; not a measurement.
{"formula": "BaRhBiSb", "space_group": "Cmcm", "property": "Bader charges", "method": {"name": "r²SCAN+rVV10, with Bader's analysis of the density", "program": "our DFT code", "known_error": "In our tests on over 100 crystals, our DFT code's and VASP's mean charges of an element differed by 0.01 e in the median, and by about 0.3 e at most, in perchlorates, where our DFT code's match a calculation with all the electrons."}, "notes": ["A Bader charge is not an oxidation state: in a salt it's usually smaller, and in an alloy it also counts how the atoms share the space.", "Our own script averages the atoms' charges, and gives any maximum of the density on a bond between two like atoms of a non-metal or metalloid to those atoms.", "Electrons between the atoms, as in an electride, count as an atom's unless the density has a maximum there.", "The values leave out spin–orbit coupling."], "values": {"mean_charges_e": {"Ba": 1.28, "Rh": -0.75, "Bi": 0.04, "Sb": -0.57}, "mean_basin_volumes_Å3": {"Ba": 27.6, "Rh": 23.1, "Bi": 26.9, "Sb": 35.7}}, "structure": {"cell": {"a": 4.91, "b": 18.751, "c": 4.921}, "sites": [["Ba", "4c", 0, 0.1049, 0.25], ["Rh", "4c", 0, 0.3176, 0.25], ["Bi", "4c", 0, 0.7492, 0.25], ["Sb", "4c", 0, 0.4539, 0.25]], "relaxed_in": "r²SCAN+rVV10", "starting_structure": "a calculated one from the Open Quantum Materials Database"}, "ground_state": {"method": "r²SCAN+rVV10", "program": "our DFT code", "energy_above_hull_meV_per_atom": 69, "magnetic_order": "none"}, "run_times": {"this_property": ["Our DFT code, r²SCAN+rVV10 single point with Bader charges (8 atoms, 400 k-points): 14 s on 16 vCPUs (Intel Xeon)."]}}